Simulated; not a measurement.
{"formula": "Ga3AlP4", "space_group": "P-43m", "property": "a dopant's or impurity's charge states, levels and formation energy", "of": {"defect": "Se on P's site"}, "series": ["Guests on P's site in Ga3AlP4 (P-43m)", "Se on P's site in different crystals"], "results": {"r²SCAN": {"method": {"name": "r²SCAN supercell at one k-point, searched from several starting structures in PBEsol, corrected for its size, and set against HSE06's band edges, with the energies of the states that are stable or nearly so from a larger supercell of 96 atoms", "program": "VASP 6.6.1 for the supercells and the alignment of the band edges, and our DFT code for the host's permittivities, gap in HSE06 and competing phases, with our own scripts for the search, the relaxations and the size correction", "known_error": "As it's run here, 16 levels of single donors were 0.12 eV from measured ones on average, or 39% of their mean depth. It gave no value for 4 more, which may be the harder ones. The tests of the method as it's run here weren't blind: the calculation, and our rules for which values count, were refined after results on those cases had been seen, though nothing was fitted to them. With earlier builds and no larger supercell, a blind test missed our pass mark on 20 donors, whose depths were 0.15 eV from measured ones on average (75% of the mean depth). Formation energies were checked only for 8 interstitial 3d metals in Si, and were 0.43 eV (16%) from measured ones on average, and mostly too low.", "formation_energies": "They are VASP's, all shifted by under 0.01 eV, which is our DFT code's difference from it on single points at a charge of +1, each with its own elements. That is because VASP's PAW files here are lighter."}, "values": {"host_band_gap_in_HSE06_eV": 2.29, "stable_charges": [1, 0], "further_charges_may_be_stable": true, "transition_levels": [{"charges": "+1/0", "rests_on": "a hydrogen-like model with r²SCAN's band mass", "above_valence_band_eV": 2.25, "below_conduction_band_eV": 0.04, "kind": "shallow donor"}], "formation_energy_with_fermi_level_at_valence_band_top_eV": {"+1": -0.81, "0": 1.44}, "formation_energy_with_fermi_level_in_mid_gap_eV": 0.34, "growth_for_these_energies": {"favours_the_defect": "most", "chemical_potentials_from_elements_at_0_K_eV": {"Se": -1.38, "P": -1.04}, "in_equilibrium_with": ["solid GaP from the Materials Project", "solid GaSe from the Materials Project"]}}, "bader_charges": {"method": "Bader's partition of r²SCAN's density in our DFT code, on VASP's structures and spins, in units of e. They are usually much smaller than formal charges.", "by_the_cell's_charge": {"+1": {"guest": -1.02, "atom_that_it_replaces": -1.24, "nearest_neighbours": [{"element": "Ga", "count": 3, "mean_charge": 0.95, "in_the_perfect_crystal": 0.92}, {"element": "Al", "count": 1, "mean_charge": 2.21, "in_the_perfect_crystal": 2.21}]}}}, "second_code": {"method": "Our DFT code repeated the stable states in r²SCAN as single points on VASP's structures and spins, with its own PAW files and its own energies of the elements. It then searched each for a lower electronic state, with the spin free and the atoms held. The structures, the band edges, any change in a larger supercell and any hydrogen-like estimate are taken from the first calculation, so those aren't checked.", "formation_energy_from_the_elements_in_mid_gap": {"VASP_eV": 0.0, "dft_eV": 0.0}, "search_by_charge": {"+1": "It found no state more than 0.05 eV lower."}}}, "HSE06": {"method": {"name": "HSE06 supercell at one k-point, with the atoms relaxed from where r²SCAN left them after a search in PBEsol, and corrected for its size, with r²SCAN's changes of energy in a larger supercell of 96 atoms", "program": "Our DFT code, after the semilocal runs in VASP 6.6.1, with our own scripts for the search, the relaxations and the size correction", "known_error": "As it's run here, 19 levels of single donors were 0.10 eV from measured ones on average, or 32% of their mean depth. It gave no value for 1 more, which may be the harder ones. The tests of the method as it's run here weren't blind: the calculation, and our rules for which values count, were refined after results on those cases had been seen, though nothing was fitted to them. With an earlier build of VASP, no larger supercell and the atoms held, a blind test missed our pass mark on 20 donors, whose depths were 0.13 eV from measured ones on average (59% of the mean depth)."}, "values": {"host_band_gap_eV": 2.29, "stable_charges": [1, 0], "further_charges_may_be_stable": true, "transition_levels": [{"charges": "+1/0", "above_valence_band_eV": 2.15, "below_conduction_band_eV": 0.14, "doubt": "One of its states may have a widely spread carrier, so it is less sure"}]}}, "DD-RSH-CAM": {"method": {"name": "DD-RSH-CAM supercell at one k-point, with the atoms relaxed from where r²SCAN left them after a search in PBEsol, and corrected for its size, with r²SCAN's changes of energy in a larger supercell of 96 atoms", "program": "Our DFT code, after the semilocal runs in VASP 6.6.1, with our own scripts for the search, the relaxations and the size correction", "known_error": "As it's run here, 20 levels of single donors were 0.15 eV from measured ones on average, or 50% of their mean depth, and mostly too deep. The tests of the method as it's run here weren't blind: the calculation, and our rules for which values count, were refined after results on those cases had been seen, though nothing was fitted to them. With an earlier build of VASP, no larger supercell and the atoms held, a blind test missed our pass mark on 17 donors, whose depths were 0.19 eV from measured ones on average (79% of the mean depth)."}, "values": {"host_band_gap_eV": 2.37, "stable_charges": [1, 0], "further_charges_may_be_stable": true, "transition_levels": [{"charges": "+1/0", "rests_on": "a hydrogen-like model with r²SCAN's band mass", "above_valence_band_eV": 2.33, "below_conduction_band_eV": 0.04, "kind": "shallow donor"}]}}}, "agreement": "The functionals r²SCAN, HSE06 and DD-RSH-CAM agree that this defect can turn positive (a donor level), and that it is stable at a charge of +1 and 0. A level counts here however deep it is, and needn't dope the crystal. Further charges may be stable in each. The one level that can be compared is (+1/0): r²SCAN, HSE06 and DD-RSH-CAM put it 98%, 94% and 98% of the way up their gaps, and differ by 4% of the gap. In r²SCAN and DD-RSH-CAM it is taken as shallow, with a hydrogen-like model's depth. These results aren't independent: the hybrids start from r²SCAN's structures and spins, or from each other's, and try no other charge, and r²SCAN takes HSE06's band edges.", "formation_energy_from_the_elements_in_mid_gap": {"about": "The guest comes from its element at 0 K, and any atom that it replaces returns to its own, so no compound limits their chemical potentials. The Fermi level is in the middle of HSE06's gap, and each method has its own lowest charge there. The elements have r²SCAN's structures and magnetic orders in each method, but for weak moments and moves worth under 0.05 eV, and any change that r²SCAN found in a larger supercell is added in each. Unless it's noted otherwise, the r²SCAN and rev-vdW-DF2 values are VASP's, shifted by our DFT code's difference from it on single points in r²SCAN. The HSE06 value comes from the same code and supercells as its levels, with no dispersion forces. The rev-vdW-DF2 value comes from single points in VASP on r²SCAN's structures and spins, at each charge within 0.5 eV of the lowest in r²SCAN. HSE06's and rev-vdW-DF2's formation energies haven't been checked against measurements.", "r²SCAN": {"program": "VASP, shifted towards our DFT code", "charge": 1, "energy_eV": 0.0}, "HSE06": {"program": "our DFT code", "charge": 1, "energy_eV": -0.03, "by_charge_with_fermi_level_at_valence_band_top_eV": {"+1": -1.17, "0": 0.97}}, "rev-vdW-DF2": {"program": "VASP, shifted towards our DFT code", "charge": 1, "energy_eV": 0.1}, "agreement": {"on_the_sign": "too near zero to tell", "spread_eV": 0.13}}, "explaining_quantities": {"about": "These are for the first supercell, and the charges that came out stable, except those whose energy is only an estimate. Each functional relaxes from the last one's structure, and stops once it's predicted to gain under 8 meV more (16 in r²SCAN, after its first step), so distances may be a few hundredths of an Å off its own minimum, or still the last one's. One k-point can split bonds that should be equal, by as much as 6% for a soft centre in a narrow gap, and so a splitting of that size doesn't show a real distortion. A guest's move off its site may be false too. Orbitals are Kohn–Sham ones at the supercell's one k-point, which misses the band edges, and count from that functional's own valence-band top with no correction for the cell's charge, so they aren't transition levels. The nearest atoms needn't all be bonded.", "host_band_edges_on_r²SCAN's_structure_with_the_mean_potentials_aligned": {"r²SCAN": {"valence_band_top_eV": 0.0, "conduction_band_bottom_eV": 1.89}, "HSE06": {"valence_band_top_eV": -0.26, "conduction_band_bottom_eV": 2.03}}, "host_static_permittivity_in_r²SCAN_principal_values": [10.9, 10.9, 10.9], "r²SCAN": {"moments_and_shares": "within VASP's atomic spheres", "nearest_atoms_of_the_replaced_atom_Å": {"Ga": [2.36, 2.36, 2.36], "Al": [2.36]}, "by_charge": {"+1": {"no_atom_moved_in_this_functional": true, "nearest_atoms_Å": {"Al": [2.48], "Ga": [2.52, 2.52, 2.53]}, "guest_off_its_site_Å": 0.01, "largest_move_of_a_host_atom_Å": 0.17, "the_cell's_moment_μB": 0, "highest_filled_orbital": {"eV": -0.71, "percent_on_the_guest": 1}, "lowest_empty_orbital": {"eV": 1.99, "percent_on_the_guest": 4}}}}, "HSE06": {"moments_and_shares": "Hirshfeld's and Voronoi's, in our DFT code", "nearest_atoms_of_the_replaced_atom_Å": {"Ga": [2.36, 2.36, 2.36], "Al": [2.36]}, "by_charge": {"+1": {"no_atom_moved_in_this_functional": true, "nearest_atoms_Å": {"Al": [2.48], "Ga": [2.52, 2.52, 2.53]}, "guest_off_its_site_Å": 0.01, "largest_move_of_a_host_atom_Å": 0.17, "the_cell's_moment_μB": 0, "highest_filled_orbital": {"eV": -0.75, "percent_on_the_guest": 1}, "lowest_empty_orbital": {"eV": 2.42, "percent_on_the_guest": 3}}, "0": {"no_atom_moved_in_this_functional": true, "nearest_atoms_Å": {"Al": [2.48], "Ga": [2.53, 2.54, 2.54]}, "guest_off_its_site_Å": 0.02, "largest_move_of_a_host_atom_Å": 0.19, "the_cell's_moment_μB": 1, "moment_on_the_guest_μB": 0.03, "highest_filled_orbital": {"eV": 2.11, "percent_on_the_guest": 3}, "lowest_empty_orbital": {"eV": 2.43, "percent_on_the_guest": 2}}}}, "DD-RSH-CAM": {"moments_and_shares": "Hirshfeld's and Voronoi's, in our DFT code", "nearest_atoms_of_the_replaced_atom_Å": {"Al": [2.35], "Ga": [2.37, 2.37, 2.37]}, "by_charge": {"+1": {"no_atom_moved_in_this_functional": true, "nearest_atoms_Å": {"Al": [2.47], "Ga": [2.52, 2.53, 2.53]}, "guest_off_its_site_Å": 0.01, "largest_move_of_a_host_atom_Å": 0.17, "the_cell's_moment_μB": 0, "highest_filled_orbital": {"eV": -0.73, "percent_on_the_guest": 1}, "lowest_empty_orbital": {"eV": 2.53, "percent_on_the_guest": 2}}}}}, "structure": {"host": {"relaxed_in": "r²SCAN", "relaxed_by": "our DFT code", "cell": {"a": 5.459}, "sites": [["Ga", "3c", 0, 0.5, 0.5], ["Al", "1a", 0, 0, 0], ["P", "4e", 0.25, 0.25, 0.25]], "starting_structure": "an ordered model of a disordered alloy, made by putting other elements into a structure from the Materials Project or the Crystallography Open Database and relaxing it with the learned potential PET-OMat"}, "defect_in_r²SCAN": {"supercell_vectors_Å": [[-5.459, -5.459, 5.459], [-5.459, 5.459, 5.459], [-5.459, 0.0, -10.919]], "the_16_nearest_atoms_from_the_guest_by_charge_Å": {"+1": [["Al", -1.44, -1.43, -1.43], ["Ga", 1.45, 1.44, -1.47], ["Ga", -1.47, 1.45, 1.45], ["Ga", 1.45, -1.47, 1.45], ["P", 0.01, 2.73, 2.73], ["P", 2.74, 2.73, 0.01], ["P", 2.74, 0.01, 2.73], ["P", -0.02, 2.73, -2.75], ["P", -2.75, 2.73, -0.03], ["P", -2.75, -0.03, 2.73], ["P", 0.0, -2.75, -2.74], ["P", -2.74, 0.0, -2.75], ["P", 2.74, -0.03, -2.75], ["P", -0.02, -2.76, 2.74], ["P", -2.74, -2.75, 0.0], ["P", 2.74, -2.75, -0.02]]}}}, "notes": {"on all the methods": ["Charges from +1 to −1 were calculated, in a supercell of 48 atoms whose images lie 9.5 Å apart. There, at one mean-value k-point, away from Γ, VASP relaxed 15 defect structures with PBEsol, and then, with r²SCAN, the best at each charge that the defect held. A relaxation stops, often at its first step in the second functional, once it is predicted to gain under 4 meV more in the first or 8 meV in the second (16 after its first step), and that gain is counted. One that runs out of steps may have up to 50 meV left. The size correction (after Kumagai and Oba) uses a static permittivity of 10.9. Of the structures in PBEsol, 4 began from random distortions, at a charge of +1. Where PBEsol left other forms near the best there, the lowest few were relaxed in r²SCAN too. That stage found no clearly lower state that is counted.", "At a charge of −1 the extra electrons spread widely from each of the search's usual starting structures that settled in PBEsol, whose conduction band lies too low. So four distorted starting structures were relaxed again at a k-point where that band lies 0.43 eV higher. The lowest structure that kept those electrons localised gave no such state back at the usual k-point, with its atoms held. A DX centre isn't ruled out.", "Only the nearest neighbours are listed, so longer bonds may be left out.", "Every value leaves out spin–orbit coupling, which in r²SCAN narrows the host's gap by 0.02 eV (1%).", "The host was relaxed with its symmetry kept. On a coarser k-mesh that both codes took, VASP's gap with the supercell's PAW files differs from our DFT code's in HSE06 by +0.000 eV (+0.0%), and in DD-RSH-CAM by +0.007 eV (+0.3%).", "DD-RSH-CAM's share of exact exchange comes from the electronic permittivity in r²SCAN, and wasn't made self-consistent. Fitted to the screening in the random-phase approximation on r²SCAN's bands, its inverse range is 1.25 Å⁻¹.", "The search can still miss a lower structure. In 91 settled defects of a random sample, twelve further random starting structures at each charge that they held lowered the least energy at some Fermi level by over 0.1 eV in 11, in r²SCAN's first supercell. The median of those falls was 0.4 eV (17% of the gap), and the largest 1.9 eV. Counting unstable charges too, 27 of 424 states fell by over 0.1 eV. This record's values include no such further random structures.", "To scale any error here, 0.1 eV is 4.4% of this crystal's gap in HSE06. The tests and other runs of ours that the methods' notes cite mostly used earlier builds of the programs."], "on r²SCAN": ["Aligned by the mean electrostatic potential, HSE06's valence-band top lies 0.26 eV below r²SCAN's, and its conduction-band bottom 0.14 eV above r²SCAN's, whose gap is 1.89 eV with the supercell's settings. Unless it is said below, a deep level stays put while those edges move, so its depth changes by that edge's shift.", "With r²SCAN, VASP also relaxed the states that are stable or nearly so in a larger supercell, of 96 atoms whose images lie 13.4 Å apart, and corrected them likewise. That changed their energies by 0.00 eV at +1. The results include those changes, while the structures are the first cell's. Any other charge takes the change of the nearest one that was repeated. Counting from the valence-band top, the first cell alone gave (+1/0) shallow, about 0.04 eV from the conduction-band bottom by a hydrogen-like model.", "The level (+1/0) is shallow: no deeper state of its electron was found by a search that began in PBEsol, and a hydrogen-like model with a calculated band mass of 0.35 free-electron masses binds it by roughly 0.04 eV.", "At a charge of +1, it has 1 Al at 2.48 Å and 3 Ga at 2.52 Å, where P had 3 Ga at 2.36 Å and 1 Al at 2.36 Å.", "These energies put the crystal 3 meV per atom above its competing phases of other formulas, which is within the functional's error, so it is taken as level with them, which narrows the chemical potentials' range or fixes them.", "With the Fermi level less than 0.81 eV above the valence-band top its energy is below zero, so it would form until it had pushed the Fermi level back.", "The chemical potentials rest on energies at 0 K in r²SCAN, by our DFT code, of the elements, the host and any competing phases, each relaxed within its symmetry and searched for lower magnetic states in small cells. Those phases were picked from lists of known and predicted crystals by earlier calculations and learned potentials' estimates, so one may have been missed. Unmeasured cells that seem to be only the host with a little of the guest weren't counted.", "The formation energy depends only on the difference between the two chemical potentials, and other pairs may give the same."], "on HSE06": ["Our DFT code then relaxed the perfect cell and two of the defect's structures in HSE06, on the same lattice. The perfect cell's atoms hardly moved. The valence-band top and the gap of 2.29 eV are HSE06's by our DFT code for the crystal's own cell, whose atoms were relaxed likewise, but on a k-mesh and with its symmetry kept. That hardly changed the gap.", "A carrier is widely spread in the hybrid. Such an electron's level is less sure.", "At each structure's end our DFT code searched for a lower electronic state, with the net spin free. The atoms were held in that search, so it can miss a state that is lower only once they have moved. For the states that count it found none more than 0.03 eV lower.", "With r²SCAN, VASP also relaxed the states that are stable or nearly so in a larger supercell, of 96 atoms whose images lie 13.4 Å apart, and corrected them likewise. That changed their energies by 0.00 eV at +1. HSE06 wasn't run in that cell, and its energies at those charges are given the same changes. Any other charge takes the change of the nearest one that was repeated.", "As the Fermi level rises through the gap, the defect's charge goes from +1 to 0. (+1/0) lies 2.15 eV above the valence-band top and 0.14 eV below the conduction-band bottom. No negative state was found to be stable in the gap.", "Counting from the valence-band top, the study from r²SCAN's energies, in the same gap, has (+1/0) shallow, about 0.04 eV from the conduction-band bottom by a hydrogen-like model.", "At a charge of +1, it has 1 Al at 2.48 Å and 3 Ga at 2.52 Å, where P had 3 Ga at 2.36 Å and 1 Al at 2.36 Å. At a charge of 0, with one unpaired electron, it has 1 Al at 2.48 Å and 3 Ga at 2.54 Å, where P had 3 Ga at 2.36 Å and 1 Al at 2.36 Å.", "The defect's own relaxation in HSE06 gained 0.00 eV at +1 and 0.00 eV at 0. At a charge of 0 a carrier has a wide orbital, which in so small a cell gains up to 0.13 eV too much by exchange with itself, so it may be bound that much less."], "on DD-RSH-CAM": ["Our DFT code then relaxed the perfect cell and two of the defect's structures in DD-RSH-CAM, on the same lattice. The perfect cell's atoms moved by up to 0.01 Å, which gained 0.01 eV, and the defect's structures were given the same moves beforehand. The valence-band top and the gap of 2.38 eV are DD-RSH-CAM's by our DFT code for the crystal's own cell, whose atoms were relaxed likewise, but on a k-mesh and with its symmetry kept. That widened the gap by 0.01 eV. DD-RSH-CAM's share of exact exchange falls from 100% at short range to 11% at long range, which is the inverse of the crystal's electronic permittivity, and is half way between at 0.4 Å.", "At each structure's end our DFT code searched for a lower electronic state, with the net spin free. The atoms were held in that search, so it can miss a state that is lower only once they have moved. For the states that count it found none more than 0.03 eV lower.", "With r²SCAN, VASP also relaxed the states that are stable or nearly so in a larger supercell, of 96 atoms whose images lie 13.4 Å apart, and corrected them likewise. That changed their energies by 0.00 eV at +1. DD-RSH-CAM wasn't run in that cell, and its energies at those charges are given the same changes. Any other charge takes the change of the nearest one that was repeated.", "As the Fermi level rises through the gap, the defect's charge goes from +1 to 0. (+1/0) is shallow: no deeper state of its electron was found, and a hydrogen-like model with a calculated band mass of 0.35 free-electron masses binds it by roughly 0.04 eV. No negative state was found to be stable in the gap.", "Counting from the valence-band top, the study from r²SCAN's energies, in HSE06's gap of 2.3 eV, has (+1/0) shallow, about 0.04 eV from the conduction-band bottom by a hydrogen-like model.", "At a charge of +1, it has 1 Al at 2.47 Å and 3 Ga at 2.53 Å, where P had 1 Al at 2.35 Å and 3 Ga at 2.37 Å.", "In DD-RSH-CAM some of the charge is in a band at a charge of 0, so that state is left out.", "The defect's own relaxation in DD-RSH-CAM gained 0.00 eV at +1.", "These further numbers aren't settled. A state at a charge of 0 isn't counted, since some of the charge is in a band. If it is counted, then by DD-RSH-CAM's own states, at +1 and 0, (+1/0) lies 0.20 eV below the conduction-band bottom. The energy of so spread an electron depends on the cell. At its one k-point, the perfect crystal's lowest empty level lies 0.27 eV above the conduction-band bottom, and the electron gains up to 0.21 eV by exchange with itself.", "A shallow level's depth isn't the hybrid's own, since the model takes the mass and permittivity that the study in r²SCAN used."]}, "run_times": ["HSE06 single point, with a search for lower states, in our DFT code (48 atoms): 96 s on 8 vCPUs (AMD EPYC).", "HSE06 relaxation, with a search for lower states, in our DFT code, 3 runs (48 atoms): 35 to 264 s each on 8 vCPUs (AMD EPYC, Intel Xeon).", "HSE06 band edges of the host in our DFT code (8 atoms): 6 s on 16 vCPUs (AMD EPYC).", "HSE06 relaxation of the host's own cell in our DFT code (8 atoms): 9 s on 8 vCPUs (AMD EPYC).", "HSE06 band edges of the host in our DFT code (8 atoms): 7 s on 8 vCPUs (AMD EPYC).", "DD-RSH-CAM single point, with a search for lower states, in our DFT code (48 atoms): 88 s on 8 vCPUs (AMD EPYC).", "DD-RSH-CAM relaxation, with a search for lower states, in our DFT code, 3 runs (48 atoms): 55 to 146 s each on 8 vCPUs (AMD EPYC, Intel Xeon).", "DD-RSH-CAM band edges of the host in our DFT code (8 atoms): 7 s on 16 vCPUs (AMD EPYC).", "DD-RSH-CAM relaxation of the host's own cell in our DFT code (8 atoms): 35 s on 8 vCPUs (Intel Xeon).", "DD-RSH-CAM band edges of the host in our DFT code (8 atoms): 15 s on 8 vCPUs (AMD EPYC).", "HSE06 single point of a reference in our DFT code, 2 runs (3 to 4 atoms): 9 to 17 s each on 8 vCPUs (AMD EPYC).", "r²SCAN single point, with a search for lower states, in our DFT code, 2 runs (48 atoms): 29 to 30 s each on 8 vCPUs (AMD EPYC).", "r²SCAN single point of a reference in our DFT code, 2 runs (3 to 4 atoms): 3 to 4 s each on 8 vCPUs (AMD EPYC)."]}